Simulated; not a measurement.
{"formula": "KAtCl4", "space_group": "I4/mcm", "property": "electric field gradients and quadrupole couplings", "method": {"name": "r²SCAN+rVV10", "program": "dft", "known_error": "In our tests on 74 crystals, 83 quadrupole couplings of various elements lay typically 10% from the measured ones, and within 25% four times in five, though small ones can be far off."}, "notes": ["The gradients are for atoms at rest. Vzz is the tensor's principal value of largest size. A coupling is the size of eQVzz/h, for the isotope's tabulated quadrupole moment Q (Stone, IAEA, INDC(NDS)-0833, 2021).", "Spin–orbit coupling is left out, which can move the gradients at and beside At. In our tests it moved some heavy elements' by next to nothing, and Bi's in Bi₂Se₃ by over half.", "We haven't compared a gradient at At with measurement, so the known error doesn't cover it.", "The remaining notes are on the crystal's structure and ground state.", "Rough estimates, from structures that learned potentials relaxed, put some other structures of this formula higher, and DFT didn't calculate them.", "Nearly all the compounds of At from which the hull is built are copies of like elements' compounds, so a missing competing phase is likelier than usual.", "Spin–orbit coupling, left out unless a result names it, is strong in At. In our r²SCAN tests it raised four astatides' formation energies by 0.2 eV per At atom, lowered KAtF₄'s by as much, and narrowed the astatides' gaps by up to 0.9 eV.", "The gap of a halide in r²SCAN+rVV10 is typically 25 to 35% too narrow, by our tests."], "structure": {"cell": {"a": 7.473, "c": 13.558}, "sites": [["K", "4a", 0, 0, 0.25], ["At", "4d", 0, 0.5, 0], ["Cl", "16l", 0.174, 0.674, 0.134]], "relaxed_in": "r²SCAN+rVV10", "starting_structure": "a guess, made by putting other elements into another crystal's structure, with its cell estimated from like compounds, by learned potentials and a fit to DFT's volumes"}, "values": {"sites": {"K": {"Vzz_1e21_V_per_m2": 0.63, "asymmetry": 0.0, "isotope": "39K", "quadrupole_coupling_size_MHz": 0.92, "highest_NQR_line_MHz": 0.46}, "At": {"Vzz_1e21_V_per_m2": -418, "asymmetry": 0.0}, "Cl": {"Vzz_1e21_V_per_m2": 20.9, "asymmetry": 0.02, "Vzz_axis": "towards a neighbouring At", "isotope": "35Cl", "quadrupole_coupling_size_MHz": 41.3, "highest_NQR_line_MHz": 20.6}}}, "ground_state": {"method": "r²SCAN+rVV10", "program": "dft", "energy_above_hull_meV_per_atom": 0, "magnetic_order": "none"}, "notes_on_the_results": {"notes": ["Among the atoms of Cl, Vzz lies along 4 different directions.", "By Löwdin's projections, Cl's p orbital along the axis of Vzz holds 1.58 electrons, and the two across it 1.96 each on average. These counts move charge from anions to cations, so they compare only between sites with like neighbours, and to about 0.03 electron. In our tests such counts followed large changes of a gradient, but not always those of about 10%."]}, "run_times": {"this_property": ["r²SCAN+rVV10 single point with electric field gradients (12 atoms, 5×5×5 k-mesh): 42 s on 4 vCPUs (Intel Xeon).", "r²SCAN+rVV10 single point (12 atoms, 5×5×5 k-mesh): 54 s on 4 vCPUs (Intel Xeon).", "Together these used 6.4 vCPU-minutes."]}}